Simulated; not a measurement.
{"formula": "Cu2NbV3(PO4)6", "space_group": "P1", "property": "band gap and magnetic moments under pressure", "method": {"name": "r²SCAN+U (U = 1 eV on V), from cells of slightly less and more volume with the shape and atoms relaxed, at 0 K", "program": "dft", "known_error": "In our tests of r²SCAN on nine mostly stiff crystals without moments, the gap's dE/d ln V was on average 1.0 eV from the measured one and its dE/dP 7 meV per GPa, though a soft crystal's error per GPa can be many times that, and those tests say nothing of a magnet's slopes."}, "notes": ["The remaining notes are on the crystal's structure and ground state.", "r²SCAN binds monovalent Cu in oxides too weakly against divalent Cu and the metal, by about 0.1 eV for each Cu atom in our test against measurement. So it makes Cu₂O unstable against CuO and Cu, though the real one is stable.", "r²SCAN+U can choose the wrong magnetic order, or give one to a crystal that really has none.", "With a U, an order of the d orbitals can distort a crystal far more than it really does."], "caution": "The crystal's structure or ground state is in some doubt; see the notes after the results.", "structure": {"cell": {"a": 8.585, "b": 8.617, "c": 8.657, "alpha": 90.51, "beta": 119.05, "gamma": 119.74}, "sites": [["Cu", "1a", 0, 0, 0], ["Cu", "1a", 0.0927, 0.7482, 0.4131], ["Nb", "1a", 0.2246, 0.6909, 0.9421], ["V", "1a", 0.2262, 0.2004, 0.4535], ["V", "1a", 0.6447, 0.419, 0.0989], ["V", "1a", 0.6535, 0.9273, 0.6], ["P", "1a", 0.1578, 0.297, 0.7904], ["P", "1a", 0.1582, 0.5259, 0.2832], ["P", "1a", 0.4419, 0.0248, 0.7706], ["P", "1a", 0.4509, 0.1035, 0.2788], ["P", "1a", 0.7239, 0.5938, 0.7828], ["P", "1a", 0.7367, 0.8203, 0.2783], ["O", "1a", 0.1167, 0.4553, 0.7806], ["O", "1a", 0.158, 0.5606, 0.1103], ["O", "1a", 0.1597, 0.2537, 0.6227], ["O", "1a", 0.1757, 0.3637, 0.3126], ["O", "1a", 0.2565, 0.1006, 0.2569], ["O", "1a", 0.278, 0.0113, 0.57], ["O", "1a", 0.2927, 0.8323, 0.7841], ["O", "1a", 0.3318, 0.7147, 0.4509], ["O", "1a", 0.341, 0.9318, 0.1138], ["O", "1a", 0.3706, 0.3756, 0.9789], ["O", "1a", 0.5169, 0.7443, 0.0911], ["O", "1a", 0.5248, 0.1887, 0.9184], ["O", "1a", 0.5352, 0.4205, 0.6146], ["O", "1a", 0.5844, 0.0887, 0.4645], ["O", "1a", 0.5957, 0.2862, 0.2597], ["O", "1a", 0.623, 0.0246, 0.7814], ["O", "1a", 0.7188, 0.8529, 0.4394], ["O", "1a", 0.7318, 0.7771, 0.7713], ["O", "1a", 0.7377, 0.5693, 0.9632], ["O", "1a", 0.7883, 0.6683, 0.2912], ["O", "1a", 0.9117, 0.9928, 0.2745], ["O", "1a", 0.9364, 0.6396, 0.8089], ["O", "1a", 0.9522, 0.4918, 0.2616], ["O", "1a", 0.9798, 0.1241, 0.795]], "relaxed_in": "r²SCAN+U (U = 1 eV on V)", "starting_structure": "a calculated one from the Materials Project"}, "values": {"gap_slope_with_pressure_meV_per_GPa": null, "gap_slope_with_log_volume_eV": null, "least_direct_gap_slope_with_log_volume_eV": null, "log_moment_slope_with_log_volume": null, "hydrostatic_bulk_modulus_GPa": null}, "ground_state": {"method": "r²SCAN+U", "program": "dft", "energy_above_hull_meV_per_atom": 23, "band_gap_eV": 0.11, "magnetic_order": "ferrimagnetic"}, "notes_on_the_results": {"notes": ["Under pressure the cell's shape doesn't follow smoothly, so the numbers that follow may be far off, and don't count as results. With 1% less and more volume (steps of 0.01 in ln V), and the shape and atoms relaxed, in the same magnetic order, the pressure changes by +0.95 and −0.64 GPa, which is a bulk modulus of 79.3 GPa. Each 1% of volume changes a by 0.24%, b by 0.35% and c by 0.62%, and the angles too. The r²SCAN+U gap changes by −6 meV when squeezed and by −11 meV when stretched. Those make no single slope. The squeezed side alone gives a dE/d ln V of 0.57 eV and the stretched side −1.07, and neither counts as a result. The least direct gap changes by −6 meV when squeezed and by +7 meV when stretched, so its dE/d ln V is 0.65 eV and its dE/dP is −8.2 meV per GPa. The integral of the spin density's size, which is 0.20 μB per atom, changes by −0.23% when squeezed and by +1.06% when stretched. Those make no single slope, as where the spin state changes. The squeezed side alone gives a d ln m/d ln V of 0.23 and the stretched side 1.06, and neither counts as a result.", "The remaining notes are on the crystal's structure and ground state.", "The crystal's relaxation moved far from the starting structure.", "The crystal's relaxation began in space group R3 with 36 atoms in the primitive cell, and didn't keep that symmetry.", "The crystal has moments on Cu, which has no U, and in our tests on such compounds so narrow a gap in r²SCAN+U was typically a seventh of HSE06's."]}, "run_times": {"this_property": ["r²SCAN+U relaxation in a fixed cell, 11 runs (36 atoms, 108 k-points, spin-polarised): from 6.0 min (7 steps) to 38 min (17 steps) on 16 vCPUs, summing to 2.7 h.", "r²SCAN+U single point with band energies, 3 runs (36 atoms, 108 k-points, spin-polarised): from 3.1 min (bands at 263 k-points) to 6.3 min (bands at 180 k-points) on 16 vCPUs, summing to 16 min.", "Together these used 47 vCPU-hours."]}}